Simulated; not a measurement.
{"material": "amorphous Ge₃₁Si₂₂Te₃₀Se₁₇", "family": "selector and phase-change alloys", "design": {"base": "Te", "second": "Ge", "second_percent": 31, "third": "Se", "third_percent": 17, "fourth": "Si", "fourth_percent": 22}, "nominal_atomic_percent": {"Ge": 31.0, "Se": 17.0, "Si": 22.0, "Te": 30.0}, "method": "One cell of this glass, which learned potentials quenched from the melt and DFT then relaxed. One cell's values scatter about the glass's. The melts were cooled under a load, which was chosen to bring six trial glasses near their measured densities. So fast a quench leaves more disorder than a real glass has, and the composition may really crystallise or unmix. VASP then calculated the cells in r²SCAN+rVV10 at one k-point, without spin. A cell counts as relaxed if no force is over 0.15 eV/Å. A learned potential proposes how the ions follow a strain or a field, and directions in which it slides are pinned. That can leave one cell's modulus a fifth too high. The moduli are Voigt's averages, an upper bound. Neighbours are counted within 0.4 Å of the sum of their covalent radii but not across four-membered rings, and their means are over the atoms. The mean bond length averages each kind of bond's median. The formation energy is from the elements' crystals and molecules, whose runs had their own cutoff and k-meshes, with no correction. The electrons' responses are plain r²SCAN's. The spectrum is of independent electrons on a finer mesh, with the empty bands raised by HSE06's shift. Tauc's line is fitted where α is 100,000 to 400,000 per cm. The index is at 1550 nm, from that spectrum alone. The index leaves out the defects' absorption, below the Tauc gap or under 0.25 eV in r²SCAN. A nearly gapless cell's index can be a fifth from the others'.", "check_against_measurements": {"summary": "Against measurements on chalcogenide films and glasses, this method's mean error, and its root-mean-square error in a change, were: density 3% low and 4% (32 cases, and 1 with no value); Young's modulus 14% low and 20% (32 cases); index 7% high and 11% (18 cases); dielectric constant κ 4% high and 24% (8 cases, and 2 with no value); Tauc gap 22% low and 29% (27 cases). Over amorphous materials of all sorts, they were 1% high and 2% for 50 bond lengths, and 1% high and 13% for 53 coordination numbers. Between like materials the Tauc gap did no better than predicting no change. There were too few cases to judge dielectric constant κ. No formation energy or thermal conductivity was compared.", "properties": {"density": {"bar": "met", "least_change_taken_as_resolved": "10%"}, "Young's modulus": {"bar": "missed, with an error in a change of 20%, against a bar of 13% and 44% for predicting no change", "least_change_taken_as_resolved": "22%"}, "refractive index": {"bar": "missed, with an error in a change of 11%, against a bar of 3.5% and 22% for predicting no change", "least_change_taken_as_resolved": "13%"}, "mean bond length": {"bar": "missed, with an error in a change of 2.7% among films, against a bar of 2% and 22% for predicting no change", "least_change_taken_as_resolved": "4%"}, "mean coordination number": {"bar": "missed, with an error in a change of 13% (15% among films), against a bar of 10% and 69% for predicting no change", "least_change_taken_as_resolved": "17%"}}, "failed": {"Tauc gap, between like materials": "an error in a change of 29%, against a bar of 9% and 24% for predicting no change"}}, "atoms_in_the_cell": {"Ge": 31, "Se": 17, "Si": 22, "Te": 30}, "density_g_per_cm3": 4.59, "youngs_modulus_gpa": 30.562, "mean_coordination": 3.06, "mean_bond_length_angstrom": 2.51, "formation_energy_ev_per_atom": -0.026, "static_dielectric_constant": 14.659, "refractive_index": 3.426, "tauc_gap_ev": 0.987, "bulk_modulus_gpa": 22.735, "shear_modulus_gpa": 11.976, "electronic_dielectric_constant": 10.365, "hse06_gap_between_levels_at_gamma_ev": 1.082, "failures": [], "structure_from_the_learned_potential": {"cubic_cell_side_angstrom": 14.251, "positions_angstrom": {"Ge": [[11.466, 2.418, 10.996], [12.88, 0.332, 11.469], [5.64, 7.346, 11.295], [1.459, 4.523, 3.054], [7.31, 7.211, 6.061], [13.565, 3.663, 13.678], [10.32, 11.626, 14.211], [4.672, 9.762, 11.0], [6.811, 9.625, 5.948], [2.85, 6.445, 2.288], [0.231, 5.84, 12.893], [5.463, 13.086, 10.771], [1.951, 3.044, 6.457], [3.493, 6.912, 14.194], [9.962, 9.346, 9.081], [0.559, 9.364, 0.92], [5.367, 11.249, 7.087], [8.133, 1.08, 3.549], [0.392, 8.285, 11.738], [6.687, 4.283, 7.629], [12.11, 9.138, 1.819], [11.146, 3.501, 13.214], [6.97, 13.162, 3.535], [14.197, 1.483, 6.088], [2.945, 10.803, 7.433], [8.269, 4.094, 9.441], [2.154, 13.117, 12.352], [7.217, 0.57, 7.213], [1.401, 12.747, 6.758], [12.632, 10.842, 5.324], [13.688, 3.533, 1.912]], "Se": [[11.591, 4.513, 2.552], [10.136, 8.123, 3.067], [10.867, 5.883, 12.939], [1.221, 12.697, 0.396], [11.999, 14.17, 13.777], [2.955, 2.764, 2.406], [11.183, 13.987, 6.306], [13.298, 11.287, 7.771], [1.4, 5.129, 5.364], [13.448, 8.459, 5.226], [2.413, 8.928, 13.425], [2.321, 8.795, 2.773], [6.999, 4.147, 11.487], [12.768, 4.265, 10.088], [4.57, 1.829, 13.247], [2.872, 8.734, 6.206], [0.619, 1.75, 12.865]], "Si": [[9.542, 10.233, 3.548], [5.692, 2.288, 11.29], [5.987, 13.222, 5.821], [8.638, 1.871, 5.75], [8.592, 0.311, 9.268], [5.524, 2.25, 7.552], [7.592, 10.993, 2.59], [10.688, 1.948, 6.894], [4.197, 2.133, 9.442], [2.637, 9.994, 9.704], [12.319, 13.32, 8.155], [4.172, 2.374, 5.658], [7.14, 0.466, 11.112], [14.128, 0.243, 0.273], [1.227, 9.282, 4.767], [11.413, 5.994, 10.706], [4.837, 3.39, 3.554], [6.219, 1.095, 0.456], [9.344, 6.185, 9.651], [6.719, 2.552, 2.266], [10.206, 3.277, 1.209], [9.853, 2.263, 9.171]], "Te": [[5.495, 6.531, 7.863], [13.988, 1.039, 2.64], [5.976, 7.474, 13.998], [8.368, 8.015, 11.108], [8.292, 0.396, 13.351], [10.509, 12.923, 9.977], [5.651, 9.763, 3.596], [2.02, 7.574, 9.696], [9.12, 10.948, 5.962], [10.204, 0.897, 2.064], [3.401, 13.955, 9.445], [7.992, 4.291, 5.382], [2.336, 3.758, 9.031], [4.986, 13.636, 1.832], [4.556, 11.753, 12.827], [2.722, 4.928, 12.809], [11.658, 9.456, 13.473], [3.662, 14.149, 5.247], [14.039, 0.811, 8.737], [11.255, 11.806, 2.569], [7.817, 10.574, 0.178], [5.09, 5.923, 3.588], [13.937, 6.826, 1.074], [12.443, 3.525, 6.128], [9.75, 7.195, 7.36], [8.046, 4.543, 1.436], [12.372, 8.125, 9.781], [6.575, 11.089, 9.454], [0.804, 11.215, 10.949], [0.823, 11.742, 4.263]]}}, "structure_relaxed_by_dft": {"cubic_cell_side_angstrom": 14.274, "positions_angstrom": {"Ge": [[11.428, 2.466, 10.952], [12.818, 0.352, 11.248], [5.634, 7.278, 11.22], [1.414, 4.476, 3.014], [7.225, 7.241, 5.995], [13.51, 3.636, 13.682], [10.865, 11.673, 0.388], [4.775, 9.727, 10.878], [6.752, 9.667, 5.782], [2.901, 6.322, 2.256], [0.154, 5.829, 12.829], [5.512, 13.057, 10.816], [1.93, 3.087, 6.438], [3.503, 6.897, 14.204], [9.833, 9.343, 9.072], [0.634, 9.338, 1.124], [5.368, 11.302, 7.007], [8.131, 1.168, 3.544], [0.362, 8.396, 11.84], [6.664, 4.343, 7.633], [12.27, 8.919, 2.06], [11.087, 3.517, 13.189], [6.956, 13.29, 3.551], [14.171, 1.544, 6.082], [2.984, 10.836, 7.456], [8.249, 4.143, 9.431], [2.292, 13.102, 12.491], [7.175, 0.618, 7.195], [1.332, 12.675, 6.796], [12.766, 10.62, 5.418], [13.657, 3.476, 1.883]], "Se": [[11.54, 4.459, 2.533], [10.064, 8.174, 3.155], [10.887, 5.924, 12.919], [1.103, 12.543, 0.398], [11.788, 13.795, 13.688], [2.898, 2.656, 2.483], [11.202, 14.064, 6.305], [13.361, 11.307, 7.836], [1.344, 5.163, 5.32], [13.631, 8.268, 5.441], [2.337, 8.935, 13.567], [2.423, 8.623, 2.877], [7.037, 4.18, 11.528], [12.782, 4.31, 10.069], [4.556, 1.844, 13.226], [3.093, 8.741, 6.254], [0.354, 1.559, 12.889]], "Si": [[9.615, 10.32, 3.608], [5.694, 2.34, 11.282], [5.946, 13.312, 5.803], [8.616, 1.929, 5.75], [8.554, 0.364, 9.251], [5.497, 2.295, 7.552], [7.777, 11.244, 2.574], [10.666, 2.015, 6.879], [4.191, 2.155, 9.455], [2.673, 10.051, 9.717], [12.324, 13.344, 8.146], [4.149, 2.396, 5.652], [7.117, 0.505, 11.11], [13.951, 14.262, 0.263], [1.358, 9.11, 4.878], [11.422, 6.046, 10.677], [4.808, 3.357, 3.556], [6.204, 1.16, 0.441], [9.367, 6.214, 9.616], [6.695, 2.602, 2.263], [10.144, 3.268, 1.154], [9.817, 2.312, 9.141]], "Te": [[5.457, 6.593, 7.881], [13.935, 0.942, 2.577], [5.963, 7.542, 13.965], [8.361, 7.99, 11.138], [8.298, 0.626, 13.318], [10.494, 12.985, 9.957], [5.82, 9.842, 3.288], [1.96, 7.641, 9.753], [9.025, 11.035, 5.969], [10.138, 0.879, 1.988], [3.427, 13.964, 9.525], [8.016, 4.352, 5.375], [2.339, 3.787, 9.025], [5.013, 13.635, 1.756], [4.664, 11.592, 12.838], [2.65, 4.845, 12.94], [11.991, 9.589, 13.683], [3.634, 14.204, 5.241], [14.131, 0.764, 8.766], [11.494, 11.898, 2.932], [8.263, 11.213, 0.117], [5.103, 5.881, 3.591], [13.894, 6.807, 1.109], [12.467, 3.604, 6.182], [9.715, 7.239, 7.305], [7.989, 4.567, 1.323], [12.308, 8.267, 9.876], [6.64, 11.153, 9.356], [0.876, 11.306, 11.006], [0.91, 11.557, 4.331]]}}, "run_times": ["melt and quench on a learned NEP in LAMMPS, and an anneal on PET-MAD-S 1.6, 6 runs (100 atoms): 774 to 1,319 s each on 4 vCPUs (AMD EPYC, Intel Xeon).", "r²SCAN+rVV10 relaxation in VASP, 6 runs (100 atoms): 383 to 1,092 s each on 16 vCPUs (AMD EPYC, Intel Xeon).", "r²SCAN response to a field in VASP, 4 runs (100 atoms): 1,848 to 2,150 s each on 16 vCPUs (AMD EPYC).", "r²SCAN+rVV10 force constants in VASP, 4 runs (100 atoms): 426 to 737 s each on 16 vCPUs (AMD EPYC, Intel Xeon).", "r²SCAN+rVV10 elastic constants in VASP, 6 runs (100 atoms): 561 to 912 s each on 16 vCPUs (AMD EPYC, Intel Xeon).", "HSE06 levels in VASP, 4 runs (100 atoms): 128 to 230 s each on 16 vCPUs (AMD EPYC, Intel Xeon).", "r²SCAN optical spectrum in VASP, 4 runs (100 atoms): 400 to 689 s each on 16 vCPUs (AMD EPYC, Intel Xeon)."]}